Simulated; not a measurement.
{"property": "adsorption energy", "adsorbate": "N", "adsorbate_name": "nitrogen atom", "adsorbate_formula": "N", "surface": "bare NiAl(110)", "series": ["Adsorption of single atoms on bare NiAl(110), changing the element", "Adsorption of NHx on bare NiAl(110), changing the number of H", "Adsorption of N on bare silicides and aluminides, changing the compound"], "definition": "The energy of the slab with one adsorbate, less those of the relaxed clean slab and the free adsorbate, so that a negative one means binding. It has no zero-point, thermal or spin–orbit term.", "method": "Plane-wave PAW DFT, with a dipole correction and Gaussian smearing of 0.2 eV, extrapolated to none. r²SCAN+rVV10 relaxed the slabs at a cutoff of 570 eV with a shifted 2×2 mesh, and their energies are single points with a Γ-centred 3×3 mesh. rev-vdW-DF2, vdW-DF2 and RPBE each relaxed the lowest structure and its references again, with no search of its own (so a looser form may be lower in it) and with the slab scaled to its own lattice, at 510 eV (570 for vdW-DF2). The free adsorbate is in a box, at Γ with 0.01 eV of smearing. The DFT code's cutoffs are the middle of a smooth edge, and its single points have its search for lower electronic states. The slab's runs have no spin, and that with the adsorbate was tested for a magnetic state.", "slab": "The slab was cut from the bulk crystal, with 4 atomic layers. The lowest 2 are held at the bulk's places. Its cell has 32 Ni and 32 Al, and one adsorbate on one side, which is 1.08 per nm².", "search": "The learned potential PET-MAD with D3 and another learned potential proposed poses from 128 starts and 8 further moves. DFT took a few steps in 4 trials, and went on to relax 2. The search didn't look for reactions with the surface or for sites beneath it, which may lie lower. Starts were put in contact, so a barrier may lie between the gas and a structure here.", "known_errors": "Against 21 measured energies of atoms, CH₃, CO and NO on late transition metals, most at a higher coverage than ours, r²SCAN+rVV10 failed our check. It missed them by 0.55 eV on average (23% of their mean), always binding too strongly, and changes between like cases by 0.14 eV (38%). The other methods' errors in the energies were 20% in rev-vdW-DF2, 8% in vdW-DF2 and 8% in RPBE. For CO and NO alone r²SCAN+rVV10's error was 51%, and it put CO on another site on 4 of 5 metals where it is measured on top. Against the RPA on its own structures, on Cu, Ru, Mo and TiN, r²SCAN+rVV10 bound molecules more strongly by 0.42 eV on average (44%, in 38 cases), and atoms and radicals by 0.45 eV (12%, in 17). rev-vdW-DF2 did so by 21% and 13%. In 70 random cases, two searches that were at least as thorough as this one differed by over 0.05 eV in five (by up to 1.2 eV, or about 50%), and in a sixth only one of them found a minimum with the molecule whole. So a lower structure is missed in a few per cent or more. In 25 cases, 1.3 to 2 times the area moved the energy by 0.02 eV on average (1%), and 0.19 at most. On ten metallic faces two more held layers moved CO's and O's energies by 0.06 eV on average (2%), and by 0.13 at most.", "adsorption_energy_eV": {"r²SCAN+rVV10": -5.32, "rev-vdW-DF2": -5.57, "vdW-DF2": -5.19, "RPBE": -4.98}, "the_same_from_half_of_N2_eV": {"r²SCAN+rVV10": -0.53, "rev-vdW-DF2": -0.42, "vdW-DF2": -0.07, "RPBE": 0.09}, "in_r²SCAN+rVV10": {"geometry": {"about": "A bond here is a distance within 0.4 Å of the sum of two covalent radii, or 0.3 Å with H.", "binding": "It is bonded to 3 Al and 2 Ni of the surface. Within the slab 1 Ni–Ni bond opened.", "bonds_to_the_surface": {"adsorbate N to surface Ni": {"ang": [1.86, 1.86], "bond_index_ICOBI": [0.31, 0.31]}, "adsorbate N to surface Al": {"ang": [1.94, 1.94, 2.29], "bond_index_ICOBI": [0.68, 0.68, 0.34]}}, "height_of_its_lowest_N_over_the_outermost_Al_and_Ni_ang": 0.38, "largest_move_in_the_slab_but_for_H_ang": {"Ni": 0.4}, "shortest_distance_to_its_periodic_images_ang": 9.9}, "parts_of_the_energy_eV": {"straining_the_slab": 0.58, "joining_the_two_in_those_shapes": -5.9}, "rVV10's_term_within_the_whole_eV": -0.11, "bader_charges_e": {"net_on_the_adsorbate's_atoms": -2.01, "at_its_closest_bonds_before_and_after": {"surface Ni": [-1.8, -1.12], "surface Al": [1.51, 1.79]}}, "work_function_clean_and_covered_eV": [4.87, 4.77], "d_band_centre_of_the_clean_site_from_the_fermi_level_eV": {"Ni": -1.65}, "moments_muB": {"free_adsorbate": 3.0, "clean_slab": 0.0, "slab_with_the_adsorbate": 0.0, "of_which_on_the_adsorbate_by_hirshfeld": 0.0}, "vibrations": {"about": "Harmonic and unscaled. The slab is fixed but for atoms bonded to the adsorbate (unless 6.5 or more times as heavy as their partner), so some modes are partly the slab's. The zero-point change is with all of it fixed. The adsorbed list has only modes with over 12% of their kinetic energy on the adsorbate. Modes against the surface are rough, and those under 100 cm⁻¹ aren't listed.", "adsorbed_per_cm": [670], "change_of_zero_point_energy_on_adsorption_eV": 0.09}, "other_relaxed_structures": [{"binding": "It is bonded to 2 Al and 3 Ni of the surface.", "closest_bonds": ["adsorbate N to surface Al, 1.79 Å", "adsorbate N to surface Al, 1.79 Å"], "energy_from_the_same_zero_eV": -5.12}], "structure": {"about": "In Å, from the slab's nearest atom, with z along the outward normal.", "cell_ang": [[11.43, 0.0, 0.0], [-5.715, 8.082, 0.0], [0.0, 0.0, 23.0]], "adsorbate": ["N 1.82 0.01 0.40"], "nearest_atoms_of_the_slab": ["Ni 0.00 0.00 0.00", "Ni 3.64 0.02 0.00", "Al 1.83 -1.91 0.13", "Al 1.81 1.93 0.13", "Al 1.82 0.01 -1.89", "Ni 0.40 -2.00 -1.99", "Ni 3.25 -2.00 -1.99", "Ni 0.39 2.02 -1.99", "Ni 3.24 2.02 -1.99", "Al 4.78 -2.08 0.12", "Al -1.14 2.10 0.12", "Al -1.15 -2.09 0.11", "Al 4.78 2.11 0.11", "Al -1.08 0.01 -2.04", "Al 4.72 0.01 -2.04"]}}, "as_the_other_functionals_relaxed_it": {"rev-vdW-DF2": {"lattice_longer_by_percent": 0.8, "bond_from_its_N_to_Ni_ang": 1.88}, "vdW-DF2": {"lattice_longer_by_percent": 2.8, "bond_from_its_N_to_Ni_ang": 1.97}, "RPBE": {"lattice_longer_by_percent": 2.1, "binding": "It is bonded to 2 Al and 2 Ni of the surface.", "bond_from_its_N_to_Ni_ang": 1.9}}, "orbital_levels_from_the_vacuum_eV": {"about": "An empty level within 1.2 eV of the vacuum is left out.", "r²SCAN+rVV10": {"free_adsorbate": {"highest_filled": -8.85, "lowest_empty": -3.11}}}, "runs_below": "They are those on the slab with its adsorbate, and any that ran out of memory. The references' had like inputs, and are left out with their warnings. The first steps were stopped after six on purpose, which the DFT code can call a failure.", "run_times": ["relaxations with a learned potential, and not DFT (65 atoms): 7 s on one shared H100.", "search for poses with the learned potential PET-MAD-S 1.6.0 and D3 (65 atoms): 273 s on 16 vCPUs (AMD EPYC).", "r²SCAN+rVV10 first steps from several poses in the DFT code (65 atoms): 386 s on 8 vCPUs (Intel Xeon).", "r²SCAN+rVV10 forces at displaced structures, for vibrations, in the DFT code (65 atoms): 2,237 s on 8 vCPUs (Intel Xeon).", "r²SCAN+rVV10 single point, 2 runs (65 atoms): 177 to 950 s each on 8 vCPUs (AMD EPYC).", "rev-vdW-DF2 relaxation (65 atoms): 45 s on 8 vCPUs (AMD EPYC).", "rev-vdW-DF2 single point (65 atoms): 55 s on 8 vCPUs (Intel Xeon).", "vdW-DF2 relaxation (65 atoms): 155 s on 8 vCPUs (AMD EPYC).", "vdW-DF2 single point (65 atoms): 58 s on 8 vCPUs (AMD EPYC).", "RPBE relaxation (65 atoms): 56 s on 8 vCPUs (AMD EPYC).", "RPBE single point (65 atoms): 50 s on 8 vCPUs (Intel Xeon)."]}